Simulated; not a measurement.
{"series": "Exchange of H in SiH3(NSi2H6) with a co-reactant, in the gas", "what_changes": "the co-reactant", "about": "These values are gathered from the members' own records, and the series may have further members that aren't given here. A pair of members is compared in the methods that have both. The methods disagree on it if two put it in opposite orders, each by more than any stated margin, and it's otherwise too close to tell if one is within that margin. Signs are counted likewise. A percentage is null where the mean size is within the margin. Agreement between methods doesn't show that they're right.", "quantities": [{"quantity": "the reaction's enthalpy at 298 K, in kJ/mol", "methods_and_checks": ["Single points, in Gaussian bases, on PBE0-D3(BJ) structures, with shared vibrational and spin–orbit terms. CCSD(T) is in a triple-zeta basis, with MP2's correction to quadruple zeta. A member may never have been made. The check that follows covers only the members that are marked as within it. On 30 measured exchange enthalpies (nearly all the mean, per ligand, of replacing all of a centre's halides, methyls or hydrides with HF or water), ωB97M-V is off by a mean of 5 kJ/mol (11%), and passes the marks that were set beforehand."], "members": [{"member": "HF, which leaves F on the centre and gives H–H", "note": "It's within the check.", "ωB97M-V": -137.2, "PBE0-D3(BJ)": -126.9, "r²SCAN-D4": -142.2, "ωB97M(2)": -136.1, "CCSD(T)": -137.8}, {"member": "NH3, which leaves NH2 on the centre and gives H–H", "note": "It's within the check.", "ωB97M-V": -55.1, "PBE0-D3(BJ)": -50.3, "r²SCAN-D4": -57.3, "ωB97M(2)": -53.8, "CCSD(T)": -54.8}, {"member": "H2O, which leaves OH on the centre and gives H–H", "note": "It's within the check.", "ωB97M-V": -95.0, "PBE0-D3(BJ)": -87.4, "r²SCAN-D4": -99.3, "ωB97M(2)": -94.3, "CCSD(T)": -95.8}], "agreement": {"margin": 4.0, "all methods": {"on_each_member's_sign": {"agree": 3, "disagree": 0}, "on_each_pair's_order": {"agree": 3, "disagree": 0}}, "PBE0-D3(BJ) against ωB97M-V": {"on_each_member's_sign": {"agree": 3, "disagree": 0}, "on_each_pair's_order": {"agree": 3, "disagree": 0}, "mean_difference": 7.57, "mean_absolute_difference_as_percent_of_the_mean_size": 7.9, "mean_absolute_difference_in_changes_between_members_as_percent_of_their_mean_size": 6.7}, "r²SCAN-D4 against ωB97M-V": {"on_each_member's_sign": {"agree": 3, "disagree": 0}, "on_each_pair's_order": {"agree": 3, "disagree": 0}, "mean_difference": -3.83, "mean_absolute_difference_as_percent_of_the_mean_size": 4.0, "mean_absolute_difference_in_changes_between_members_as_percent_of_their_mean_size": 3.4}, "ωB97M(2) against ωB97M-V": {"on_each_member's_sign": {"agree": 3, "disagree": 0}, "on_each_pair's_order": {"agree": 3, "disagree": 0}, "mean_difference": 1.03, "mean_absolute_difference_as_percent_of_the_mean_size": 1.1, "mean_absolute_difference_in_changes_between_members_as_percent_of_their_mean_size": 0.7}, "CCSD(T) against ωB97M-V": {"on_each_member's_sign": {"agree": 3, "disagree": 0}, "on_each_pair's_order": {"agree": 3, "disagree": 0}, "mean_difference": -0.367, "mean_absolute_difference_as_percent_of_the_mean_size": 0.6, "mean_absolute_difference_in_changes_between_members_as_percent_of_their_mean_size": 1.3}}}, {"quantity": "the saddle point's enthalpy over the separate reactants at 298 K, in kJ/mol", "methods_and_checks": ["Single points, in Gaussian bases, on PBE0-D3(BJ) structures, with shared vibrational and spin–orbit terms. CCSD(T) is in a triple-zeta basis, with MP2's correction to quadruple zeta. A member may never have been made. The check that follows covers only the members that are marked as within it. A check on 9 measured activation energies (of β-hydride elimination from alkyls of B, Al and Ga, and of the decay of SiH4, Si2H6 and GeH4) missed its marks, as only 5 gave a saddle in PBE0. With ωB97M-V added for such saddles, 9 of the same cases give one, and ωB97M-V is off by a mean of 10 kJ/mol (6.3%), and most on Si2H6, whose saddle lies under its products. Its changes between like molecules are 83% off, and too few are clear for a verdict. Any complex of the two reactants isn't calculated here. Where a Lewis acid meets a base such as NH3 or H2O, the barrier from their complex can be higher by 100 kJ/mol or more."], "members": [{"member": "HF, which leaves F on the centre and gives H–H", "ωB97M-V": 103.7, "PBE0-D3(BJ)": 99.6, "r²SCAN-D4": 87.1, "ωB97M(2)": 110.8, "CCSD(T)": 116.8}, {"member": "NH3, which leaves NH2 on the centre and gives H–H", "ωB97M-V": 140.3, "PBE0-D3(BJ)": 122.9, "r²SCAN-D4": 124.9, "ωB97M(2)": 147.3, "CCSD(T)": 150.1}, {"member": "H2O, which leaves OH on the centre and gives H–H", "ωB97M-V": 127.6, "PBE0-D3(BJ)": 117.8, "r²SCAN-D4": 113.8, "ωB97M(2)": 134.7, "CCSD(T)": 138.1}], "agreement": {"margin": 4.0, "all methods": {"on_each_member's_sign": {"agree": 3, "disagree": 0}, "on_each_pair's_order": {"agree": 3, "disagree": 0}}, "PBE0-D3(BJ) against ωB97M-V": {"on_each_member's_sign": {"agree": 3, "disagree": 0}, "on_each_pair's_order": {"agree": 3, "disagree": 0}, "mean_difference": -10.4, "mean_absolute_difference_as_percent_of_the_mean_size": 8.4, "mean_absolute_difference_in_changes_between_members_as_percent_of_their_mean_size": 36.3}, "r²SCAN-D4 against ωB97M-V": {"on_each_member's_sign": {"agree": 3, "disagree": 0}, "on_each_pair's_order": {"agree": 3, "disagree": 0}, "mean_difference": -15.3, "mean_absolute_difference_as_percent_of_the_mean_size": 12.3, "mean_absolute_difference_in_changes_between_members_as_percent_of_their_mean_size": 7.7}, "ωB97M(2) against ωB97M-V": {"on_each_member's_sign": {"agree": 3, "disagree": 0}, "on_each_pair's_order": {"agree": 3, "disagree": 0}, "mean_difference": 7.07, "mean_absolute_difference_as_percent_of_the_mean_size": 5.7, "mean_absolute_difference_in_changes_between_members_as_percent_of_their_mean_size": 0.3}, "CCSD(T) against ωB97M-V": {"on_each_member's_sign": {"agree": 3, "disagree": 0}, "on_each_pair's_order": {"agree": 3, "disagree": 0}, "mean_difference": 11.1, "mean_absolute_difference_as_percent_of_the_mean_size": 9.0, "mean_absolute_difference_in_changes_between_members_as_percent_of_their_mean_size": 9.0}}}]}